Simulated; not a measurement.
{"material": "amorphous SiO₂/largely crystalline HfO₂ with an oxide layer of Tm", "family": "dipole layers between amorphous silica and largely crystalline hafnia", "design": {"dopant": "Tm", "codopant": null, "share": 50}, "added_cations_1e14_per_cm2": {"Tm": 7.26}, "method": "Learned potentials made this structure. NEP89 quenched the two films, and PET-MAD relaxed them, and then, with every mass set to 25 u, melted the middle of the stack at 5000 K, held it at 3200 K for 4.5 ps, cooled it to 1400 K in 9 ps and then to 100 K, and relaxed it. r²SCAN in our DFT code at 500 eV (PAW, Γ point, dipole correction) then relaxed it for up to 12 steps, towards 0.12 eV/Å. Atoms tagged 0 stayed where the potentials put them, and those tagged 2 moved as one body. The undoped stacks' and crystalline oxides' values were calculated beforehand in our DFT code, with the same PAW files. A threshold shift is the vacuum step of a blank, which is the same stack with a layer of HfO₂, less this stack's. The learned potential is poor for open 4f shells, so it melted Lu in place of Tm, and only the DFT relaxation tells the two apart. There Tm is trivalent, with its 4f electrons held in the core, so their levels are left out of the gap.", "check_against_measurements": {"summary": "This method missed its check against measured shifts twice. At first, against the stack with no layer, only three of La, Al, Y, Mg and Sc had the right sign, where four were asked. The blank was brought in after that, and Ti, Ta, Sr and three lanthanides were tried, the last with Y standing in for them in the melt. Differences between layers were then 0.32 V off (root mean square), where 0.25 was allowed and predicting no change gives 0.44. Against the blank, ten of the 11 shifts were too negative, and two of the three measured as positive weren't reproduced. The most negative shift was about twice the largest reported for it, and for the four new elements with negative measured shifts, differences were no better than predicting none. So the check supports a large change's direction, and not its size. Most measured doses are unknown, and two values are inferred from abstracts. The other elements, and the gap, thickness and energy, are unchecked.", "properties": {"threshold shift": {"bar": "missed, with differences between layers 0.32 V off, where 0.25 was allowed and predicting no change gives 0.44, and two of three measured positive shifts not reproduced", "least_change_taken_as_resolved": "0.75 V"}}}, "limits": "There is no silicon channel, gate metal or fixed charge, and the layer was put at the interface by hand. The potentials have no explicit long-range electrostatics. PET-MAD's energies favour large dipoles more than r²SCAN's do, so it probably exaggerates differences between layers. The slab's free faces can set its gap. The melt's height is fixed by an assumed volume for each oxide, which the added thickness mostly repeats.", "caution": "Some of these results are doubtful; see the notes after them.", "zero_of_the_shifts": "The blank only adds HfO₂ to HfO₂, which should shift nothing, yet its vacuum step lies 0.26 ± 0.05 V from that of the stack with no layer, for an unknown cause. So the zero of these shifts is unsure by about that much, and those from the blank were mostly more negative than the measured ones.", "cells": 126, "threshold_shift_V": {"mean": -0.266, "standard_error": 0.083}, "added_thickness_angstrom": {"mean": 2.54, "standard_error": 0.021}, "slab_gap_r2SCAN_plus_HSE06_opening_eV": {"mean": 4.944, "standard_error": 0.047}, "energy_per_cation_from_crystalline_oxide_eV": {"mean": 0.171, "standard_error": 0.033}, "single_cells_shifts_V": [-0.08, -0.12, 0.66, -0.54, -1.98, 0.64, 0.57, -1.32, -0.94, -2.62, -0.51, -0.74, -1.8, 0.49, 0.98, -1.37, -0.4, -0.71, 1.21, 0.21, -0.78, -1.15, -0.09, 0.89, 0.97, 1.13, -0.19, -1.14, -0.87, 0.94, 0.9, -1.91, -0.38, -0.69, -0.48, -1.2, -1.65, -0.08, 0.08, -0.43, -0.64, -0.41, -0.93, -0.25, -0.1, 1.46, -0.46, 1.49, -0.47, -1.96, -0.67, -1.06, -0.28, -0.34, 1.63, 0.16, -0.29, 0.93, -0.22, -0.39, 0.03, -0.13, -0.62, -0.57, 0.22, -0.29, -2.13, 0.43, -0.21, -0.02, 1.14, 2.39, 0.05, -0.31, -0.53, 0.96, -1.23, -0.35, -1.19, -0.73, -0.13, -0.17, -1.01, -0.25, -0.43, -1.1, 0.61, -1.13, -2.57, -0.65, 0.14, -0.09, -0.15, 0.08, 0.8, -2.84, 0.2, -0.3, -1.01, 0.62, -0.94, 0.51, 0.5, 1.32, -0.18, 1.59, 0.07, -0.21, -0.53, 0.69, -2.11, -0.51, -0.28, -0.72, 0.57, 0.42, 0.35, -1.35, 1.41, -0.17, -0.31, -2.07, -0.52, -0.73, -0.03, -0.44], "report": "Means over 126 cells, each ± its standard error. Learned potentials melted, quenched and relaxed them, and r²SCAN relaxed their middles further.\nLeft out: 1 because the gap was under 0.2 eV; 1 because an atom of the melt reached an outer face.\nThreshold shift from the blank: −0.27 ± 0.08 V. Single cells scatter by 0.94 V, with quartiles of −0.73, −0.28 and +0.21 V.\nThat is a dipole of −0.10 ± 0.03 D for each added cation, counted positive where the hafnia's side is positive.\nFrom the stack with no layer, the shift would be −0.01 ± 0.08 V. The check against measurements didn't settle which zero is better.\nFormal ionic charges on the same atoms, with no electronic screening, would give +0.00 ± 0.31 V from the blank.\nIn 4 of the cells, HSE06 at fixed atoms moves the shift by +0.00 ± 0.01 V. That isn't included.\nNo measured shift was compared for Tm.\nTm: effective coordination number 5.1, with Tm–O bonds of 2.21 Å. Of its oxygens, 49% also bind Si and 57% Hf. Its depths have a standard deviation of 2.0 Å.\nAgainst the stack with no layer, Si–O–Si bridges change by −3.6 ± 0.2 a cell, and oxygens on just one Si by +7.3 ± 0.4. Against the blank, whose HfO₂ itself opens about two bridges, they change by −1.6 ± 0.2 and +3.2 ± 0.4.\nThickness added to the stack with no layer: +2.54 ± 0.02 Å. The melt was held 2.60 Å taller, by an assumed 35.9 Å³ for each added cation with its oxygen, so this thickness mostly repeats an input.\nGap of the whole slab: 4.94 ± 0.05 eV, against 5.09 in the blank. It is r²SCAN's mean of 3.90 eV, plus the 1.05 eV that HSE06 adds in 4 of the cells.\nIn r²SCAN the highest filled state lies 95% on O, with 27% in the two unmelted outer layers. In r²SCAN the lowest empty state lies 47% on Hf, 45% on O, with 62% in the two unmelted outer layers. A state's shares are as our DFT code divides it among the atoms, and another division would give other shares.\nEnergy to take in a cation from Tm₂O₃ (space group 206, relaxed in r²SCAN in VASP): +0.17 ± 0.03 eV. It includes what the fast quench leaves in the glass.\nThe learned potential is poor for open 4f shells, so it melted Lu in place of Tm, and only the DFT relaxation tells the two apart. There Tm is trivalent, with its 4f electrons held in the core, so their levels are left out of the gap.\nr²SCAN's root mean square force on the melted atoms was 0.22 eV/Å before it relaxed them. The largest force left in a cell has a median of 0.11 eV/Å, and is at most 2.38.", "notes_on_the_results": {"known_limit": "Where our DFT code holds a lanthanide's 4f shell in the core, it uses pslibrary's PAW files with an added f projector. That projector was set by agreement with VASP, so a repeat in VASP isn't wholly independent. "}, "run_times": ["melt and quench of 2 cells with the learned potential PET-MAD, 64 runs (164 atoms): 2,026 to 4,630 s each on 4 vCPUs (AMD EPYC, Intel Xeon).", "r²SCAN relaxation in our DFT code, 127 runs (164 atoms): 117 to 1,345 s each on 16 vCPUs (AMD EPYC, Intel Xeon).", "HSE06 single point in our DFT code, 4 runs (164 atoms): 503 to 930 s each on 16 vCPUs (AMD EPYC, Intel Xeon)."]}